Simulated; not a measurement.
{"subject": "A step of wet etching: the Si–H bond of Si–H at a corner of a ten-atom cage cut from silicon and capped with H, as on a (111) face, attacked in water by NH₂O⁻, with 3 further water molecules", "context": "The cluster is a free molecule that stands for one site of silicon, with no lattice to hold it. The etchant is met in alkalis with hydroxylamine. Clusters and etchants are crossed systematically, so this needn't be a workable etch, and one step's rate isn't a film's etch rate.", "cluster_smiles": "[SiH2]1[SiH]2[SiH2][SiH]3[SiH2][SiH]1[SiH2][Si:1]([H:2])([SiH2]2)[SiH2]3", "etchant_smiles": "[O-:3]N", "numbered_atoms": "1 is the centre, 2 leaves it, and 3 or an atom like it attacks. Protons on N, O, S and halogens are free to move, so the names are of the starting forms.", "total_charge": -1, "method": {"search": "A learned potential (OrbMol-v2), with a correction for the solvent that we fitted to DFT, searched at random for the complexes, intermediates and saddles, with protons passing directly or by way of the other molecules. It kept only paths on which the named etchant breaks the named bond, though a water may bind the centre too, and which leave the cluster's other bonds whole. So an attack by another of the molecules, on another bond or on a capping group may be faster. Most of that search ran on a quicker network that we taught to copy the potential, which then refined the lowest. All structures are closed shells, so no path by way of radicals, or of the solid's own electrons and holes, was searched.", "structures_and_vibrations": "B3LYP-D4 in PySCF, in a C-PCM continuum of water with SMD's radii (but at least 2 Å for metals), then converged the lowest candidates, followed each saddle downhill to both its ends by relaxations in short steps, and gave the vibrations, by differences of its forces. Its basis is def2-SVP on H to F, and def2-TZVP on heavier atoms without the main groups' f functions, with diffuse functions on N, chalcogens and halogens. Every structure, vibration and energy here is from DFT or beyond. ", "energies": "Final energies are single points by PySCF, in the def2-TZVPD basis with density fitting, in SMD's continuum of water at 25 °C, with SMD18's radii for Br and I and at least 2 Å for each metal. Elements past Kr have def2's scalar-relativistic core potentials, and there is no other relativity, no spin–orbit coupling and no counterpoise correction. The second continuum is C-PCM, with 1.2 times the van der Waals radii (1.32 Å for H, and at least 2.4 Å for metals) and no surface tensions. The values in a vacuum are on the same structures. There most ions with two or more negative charges don't bind their last electrons, which only the basis holds in. CCSD(T) is a composite estimate of its basis limit in a vacuum, with ωB97M-V's solvation energy added: Hartree–Fock in quadruple zeta, MP2's correlation extrapolated from triple and quadruple zeta (both by PySCF), and Psi4's DLPNO-CCSD(T) less its local MP2 in triple zeta, with its normal cut-offs, but for a tight one on pairs and looser ones on triples. The bases are jun-cc-pV(n+d)Z for H, B to F and Al to Cl, cc-pwCVnZ for the d block, and aug-cc-pwCVnZ less its highest diffuse shell for the heavier p block, with core potentials from Cu on. The d block's outer cores and the heavier p block's d shells are correlated, and other cores are frozen. On 14 small reactions of ours, the local approximation was 0.014 eV (0.6% of their mean size) from canonical CCSD(T) on average, and at most 0.04 eV (3%), and bound every complex a little too weakly.", "charges_and_bond_orders": "Charges, Wiberg's bond orders (both in intrinsic atomic orbitals) and frontier levels are ωB97M-V's in SMD. Atoms are numbered by their lines in that point's own structure, and angles are in degrees.", "free_energies": "A free energy adds to each method's energy the zero-point and thermal terms of a rigid rotor and harmonic oscillator, with Grimme's free-rotor entropy for soft modes, at 1 mol/L. Each state is the lowest arrangement that was found for it, with no symmetry number or entropy of conformers, so values are for one bond. Changes of conformer and of hydrogen bonds, the moves of protons away from an intermediate's centre or within the reactants' and products' complexes, and a metal's uptake of water are all taken to be fast.", "barriers_and_rates": "The barrier is the largest rise in free energy along the path, from the separate reactants, their complex, or any intermediate that is reached before that rise's top. B3LYP-D4, with estimated thermal terms, judges which minima off the path are so reached. But where such a minimum seemed deep enough to raise the barrier, and its way in lay within about 30 kJ/mol of that top, ωB97M-V at 25 °C settles it for all methods. Every method's barrier is along the path that is lowest by ωB97M-V, which needn't be its own lowest. Rates are Eyring's, with no tunnelling or recrossing. The continuum is that of pure water at 25 °C at every temperature, which is a rough stand-in for a hot or concentrated bath, and its own entropy is counted in the energy. Bringing molecules together costs a gas's entropy here, so a barrier from the separate reactants probably grows too fast with temperature, by roughly 15 kJ/mol in 100 K, and these rates give no reliable activation energy."}, "known_errors": "These calculations missed their check against measurements, in every method. On 31 measured rates of molecules in water, ωB97M-V's barriers are 13 kJ/mol (17%) off on average, which is over a hundredfold in rate. It orders 49 of 53 clearly different pairs of molecules' rates rightly, but its differences are about as far off as the measured ones are large. Against 19 etch rates of Si, Ge and their compounds, each taken as one site's barrier, it's 27 kJ/mol (30%) off, and orders only 16 of 21 clear pairs rightly, so it doesn't predict selectivities. Its 22 activation energies are 30 kJ/mol (51%) too low on average. No molecule tested an oxidation, fluoride's attack on Si, or any bond of Si or Ge but Si–O, and nothing tested HfO₂, ZrO₂, a low-k film or any III–V compound but AlN. For Si–Si and Si–H bonds, ωB97M-V's barriers are 4 kJ/mol (5%) off on average against five etch rates of silicon, in baths with no oxidant. In our own tests, three new searches in place of the one, with an earlier and less thorough way of following them up, moved 102 barriers by 4 kJ/mol (6%) on average, 13 of them by over 10, and by at most 26. Converging and vibrating the structures again in a triple-zeta basis on every atom moved 21 smaller cases' barriers by 1.2 kJ/mol (1.4%) on average, and by at most 4. The forces leave out the grid's response. Adding it, on a finer grid, moved 34 structures' free energies by 0.3 kJ/mol on average (0.4% of a typical barrier), and by at most 3.", "separate_reactants": {"about": "The zero of every level is the cluster alone at 1 mol/L, and the etchant together with its waters at 1 mol/L, each in the continuum. The etchant's waters are arranged as in a further search, for forms with fewer hydrogen bonds, whose softer vibrations lower the free energy. ", "cluster": {"centre": "Si8", "centre's_charge": 0.03, "centre's_neighbours": [{"atoms": "Si8–H22", "group": "H, which leaves", "length_ang": 1.492, "bond_order": 0.96, "charge": -0.08}, {"atoms": "Si8–Si7", "group": "SiH₂(Si)", "length_ang": 2.347, "bond_order": 0.99, "charge": 0.24, "angle_from_the_leaving_atom": 110}, {"atoms": "Si8–Si9", "group": "SiH₂(Si)", "length_ang": 2.347, "bond_order": 0.99, "charge": 0.24, "angle_from_the_leaving_atom": 110}, {"atoms": "Si8–Si10", "group": "SiH₂(Si)", "length_ang": 2.347, "bond_order": 0.99, "charge": 0.24, "angle_from_the_leaving_atom": 110}], "highest_filled_eV": -9.508, "lowest_empty_eV": 0.382}, "etchant_with_its_waters": {"molecules": "H₂NO⁻ + 3 H₂O", "highest_filled_eV": -8.154, "imaginary_modes_counted_as_real_per_cm": ["20i"]}}, "mechanism": "associative: the centre takes a new group, and the bond breaks afterwards", "lowest_path_found": [{"point": "the reactants' complex", "molecules": "Si₁₀H₁₆ + H₂NO⁻ + 3 H₂O", "free_energy_at_25_C_kJ_per_mol": {"ωB97M-V": 30.8, "PBE0-D3(BJ)": 30.6, "r²SCAN-D4": 29.3, "LC-ωPBE-D3(BJ)": 31.4}, "energy_without_thermal_terms_by_ωB97M-V_kJ_per_mol": -33.9, "centre": "Si8", "centre's_charge": 0.03, "centre's_neighbours": [{"atoms": "Si8–H9", "group": "H, which leaves", "length_ang": 1.492, "bond_order": 0.96, "charge": -0.08}, {"atoms": "Si8–Si7", "group": "SiH₂(Si)", "length_ang": 2.347, "bond_order": 0.99, "charge": 0.24, "angle_from_the_leaving_atom": 110}, {"atoms": "Si8–Si10", "group": "SiH₂(Si)", "length_ang": 2.349, "bond_order": 0.99, "charge": 0.24, "angle_from_the_leaving_atom": 109}, {"atoms": "Si8–Si11", "group": "SiH₂(Si)", "length_ang": 2.347, "bond_order": 0.99, "charge": 0.24, "angle_from_the_leaving_atom": 110}]}, {"point": "saddle 1", "what": "Between the two ends of its descents, Si8–O12 forms.", "unstable_mode_per_cm": "85i", "that_mode_mostly_changes": ["Si8–O12"], "free_energy_at_25_C_kJ_per_mol": {"ωB97M-V": 40.2, "PBE0-D3(BJ)": 43.5, "r²SCAN-D4": 40.2, "LC-ωPBE-D3(BJ)": 46.2, "ωB97M-V in C-PCM": 45.1}, "energy_without_thermal_terms_by_ωB97M-V_kJ_per_mol": -32.2, "centre": "Si8", "centre's_charge": 0.15, "centre's_neighbours": [{"atoms": "Si8–H9", "group": "H, which leaves", "length_ang": 1.489, "bond_order": 0.93, "charge": -0.1}, {"atoms": "Si8–Si7", "group": "SiH₂(Si)", "length_ang": 2.343, "bond_order": 0.99, "charge": 0.23, "angle_from_the_leaving_atom": 115}, {"atoms": "Si8–Si10", "group": "SiH₂(Si)", "length_ang": 2.398, "bond_order": 0.91, "charge": 0.16, "angle_from_the_leaving_atom": 98}, {"atoms": "Si8–Si11", "group": "SiH₂(Si)", "length_ang": 2.343, "bond_order": 0.98, "charge": 0.23, "angle_from_the_leaving_atom": 119}, {"atoms": "Si8–O12", "group": "O(N)", "length_ang": 2.495, "bond_order": 0.11, "charge": -0.65, "hydrogen_bonds_accepted": 2, "angle_from_the_leaving_atom": 75}]}, {"point": "intermediate 1", "what": "an adduct", "molecules": "Si₁₀H₁₈NO⁻ + 3 H₂O", "free_energy_at_25_C_kJ_per_mol": {"ωB97M-V": 10.8, "PBE0-D3(BJ)": 16.1, "r²SCAN-D4": 14.3, "LC-ωPBE-D3(BJ)": 25.2, "ωB97M-V in C-PCM": 12.4}, "energy_without_thermal_terms_by_ωB97M-V_kJ_per_mol": -60.2, "centre": "Si8", "centre's_charge": 0.37, "centre's_neighbours": [{"atoms": "Si8–H9", "group": "H, which leaves", "length_ang": 1.504, "bond_order": 0.88, "charge": -0.15}, {"atoms": "Si8–Si7", "group": "SiH₂(Si)", "length_ang": 2.353, "bond_order": 0.95, "charge": 0.17, "angle_from_the_leaving_atom": 116}, {"atoms": "Si8–Si10", "group": "SiH₂(Si)", "length_ang": 2.522, "bond_order": 0.73, "charge": 0.03, "angle_from_the_leaving_atom": 86}, {"atoms": "Si8–Si11", "group": "SiH₂(Si)", "length_ang": 2.357, "bond_order": 0.93, "charge": 0.19, "angle_from_the_leaving_atom": 123}, {"atoms": "Si8–O12", "group": "O(N)", "length_ang": 1.9, "bond_order": 0.37, "charge": -0.61, "hydrogen_bonds_accepted": 2, "angle_from_the_leaving_atom": 89}]}, {"point": "saddle 2", "what": "Between the two ends of its descents, Si8–H9 breaks.", "unstable_mode_per_cm": "207i", "that_mode_mostly_changes": ["Si8–H9"], "free_energy_at_25_C_kJ_per_mol": {"ωB97M-V": 110.2, "PBE0-D3(BJ)": 107.7, "r²SCAN-D4": 104.7, "LC-ωPBE-D3(BJ)": 120.5, "ωB97M-V in C-PCM": 107.3}, "energy_without_thermal_terms_by_ωB97M-V_kJ_per_mol": 47.6, "centre": "Si8", "centre's_charge": 0.5, "centre's_neighbours": [{"atoms": "Si8–H9", "group": "H, which leaves", "length_ang": 2.683, "bond_order": 0.1, "charge": -0.56}, {"atoms": "Si8–Si7", "group": "SiH₂(Si)", "length_ang": 2.348, "bond_order": 0.95, "charge": 0.2, "angle_from_the_leaving_atom": 83}, {"atoms": "Si8–Si10", "group": "SiH₂(Si)", "length_ang": 2.354, "bond_order": 0.94, "charge": 0.21, "angle_from_the_leaving_atom": 78}, {"atoms": "Si8–Si11", "group": "SiH₂(Si)", "length_ang": 2.377, "bond_order": 0.9, "charge": 0.17, "angle_from_the_leaving_atom": 170}, {"atoms": "Si8–O12", "group": "O(N)", "length_ang": 1.696, "bond_order": 0.72, "charge": -0.63, "hydrogen_bonds_accepted": 0, "angle_from_the_leaving_atom": 76}]}, {"point": "intermediate 2", "what": "an intermediate with the bond broken and a new group on the centre", "molecules": "Si₁₀H₁₇NO + H⁻ + 3 H₂O", "free_energy_at_25_C_kJ_per_mol": {"ωB97M-V": 81.7, "PBE0-D3(BJ)": 85.0, "r²SCAN-D4": 80.9, "LC-ωPBE-D3(BJ)": 91.7, "ωB97M-V in C-PCM": 80.6}, "energy_without_thermal_terms_by_ωB97M-V_kJ_per_mol": 19.4, "centre": "Si8", "centre's_charge": 0.49, "centre's_neighbours": [{"atoms": "Si8–H9", "group": "H, which leaves", "length_ang": 4.362, "bond_order": 0, "charge": -0.6}, {"atoms": "Si8–Si7", "group": "SiH₂(Si)", "length_ang": 2.347, "bond_order": 0.97, "charge": 0.22, "angle_from_the_leaving_atom": 122}, {"atoms": "Si8–Si10", "group": "SiH₂(Si)", "length_ang": 2.35, "bond_order": 0.95, "charge": 0.21, "angle_from_the_leaving_atom": 127}, {"atoms": "Si8–Si11", "group": "SiH₂(Si)", "length_ang": 2.353, "bond_order": 0.95, "charge": 0.19, "angle_from_the_leaving_atom": 63}, {"atoms": "Si8–O12", "group": "O(N)", "length_ang": 1.697, "bond_order": 0.7, "charge": -0.62, "hydrogen_bonds_accepted": 1, "angle_from_the_leaving_atom": 48}]}, {"point": "saddle 3", "what": "Between the two ends of its descents, H36 moves from O15 to H9.", "unstable_mode_per_cm": "1183i", "that_mode_mostly_changes": ["H9–H36", "O15–H36"], "free_energy_at_25_C_kJ_per_mol": {"ωB97M-V": 91.7, "PBE0-D3(BJ)": 91.4, "r²SCAN-D4": 81.6, "LC-ωPBE-D3(BJ)": 100.2, "ωB97M-V in C-PCM": 94.7}, "energy_without_thermal_terms_by_ωB97M-V_kJ_per_mol": 38.1, "centre": "Si8", "centre's_charge": 0.49, "centre's_neighbours": [{"atoms": "Si8–H9", "group": "H₂, which leaves", "length_ang": 4.388, "bond_order": 0, "charge": -0.42}, {"atoms": "Si8–Si7", "group": "SiH₂(Si)", "length_ang": 2.349, "bond_order": 0.96, "charge": 0.21, "angle_from_the_leaving_atom": 126}, {"atoms": "Si8–Si10", "group": "SiH₂(Si)", "length_ang": 2.347, "bond_order": 0.97, "charge": 0.22, "angle_from_the_leaving_atom": 123}, {"atoms": "Si8–Si11", "group": "SiH₂(Si)", "length_ang": 2.352, "bond_order": 0.95, "charge": 0.19, "angle_from_the_leaving_atom": 63}, {"atoms": "Si8–O12", "group": "O(N)", "length_ang": 1.699, "bond_order": 0.7, "charge": -0.61, "hydrogen_bonds_accepted": 1, "angle_from_the_leaving_atom": 49}], "other_changing_bonds": [{"atoms": "H9–H36", "length_ang": 1.019, "bond_order": 0.53}, {"atoms": "O15–H36", "length_ang": 1.249, "bond_order": 0.39}]}, {"point": "the products' complex", "molecules": "Si₁₀H₁₇NO + OH⁻ + H₂ + 2 H₂O", "free_energy_at_25_C_kJ_per_mol": {"ωB97M-V": 8.3, "PBE0-D3(BJ)": 19.3, "r²SCAN-D4": 9.2, "LC-ωPBE-D3(BJ)": 17.0, "ωB97M-V in C-PCM": 13.0}, "energy_without_thermal_terms_by_ωB97M-V_kJ_per_mol": -33.1, "centre": "Si8", "centre's_charge": 0.51, "centre's_neighbours": [{"atoms": "Si8–H9", "group": "H₂, which leaves", "length_ang": 5.147, "bond_order": 0, "charge": 0.01}, {"atoms": "Si8–Si7", "group": "SiH₂(Si)", "length_ang": 2.352, "bond_order": 0.95, "charge": 0.19}, {"atoms": "Si8–Si10", "group": "SiH₂(Si)", "length_ang": 2.351, "bond_order": 0.95, "charge": 0.2}, {"atoms": "Si8–Si11", "group": "SiH₂(Si)", "length_ang": 2.348, "bond_order": 0.96, "charge": 0.21}, {"atoms": "Si8–O12", "group": "O(N)", "length_ang": 1.692, "bond_order": 0.7, "charge": -0.62, "hydrogen_bonds_accepted": 1}]}], "barrier": {"at_25_C_kJ_per_mol": {"ωB97M-V": 110.2, "PBE0-D3(BJ)": 107.7, "r²SCAN-D4": 104.7, "LC-ωPBE-D3(BJ)": 120.5, "ωB97M-V in C-PCM": 107.3}, "range_over_the_methods_kJ_per_mol": 15.8, "that_range_as_percent_of_ωB97M-V's_barrier": 14, "by_ωB97M-V_it_runs": "from the separate reactants to saddle 2", "its_parts_by_ωB97M-V_kJ_per_mol": {"energy_in_a_vacuum": -16.3, "the_continuum": 63.9, "zero_point_energy": 2.1, "thermal_enthalpy": -2.2, "minus_T_times_entropy": 62.8}, "the_same_rise_by_the_structures'_B3LYP-D4_kJ_per_mol": 122.7}, "rates": [{"celsius": 25, "barrier_by_ωB97M-V_kJ_per_mol": 110.2, "log10_of_the_rate_per_second_with_1_mol_per_L_of_etchant": {"ωB97M-V": -6.5, "PBE0-D3(BJ)": -6.1, "r²SCAN-D4": -5.6, "LC-ωPBE-D3(BJ)": -8.3, "ωB97M-V in C-PCM": -6.0}, "log10_of_the_dilute_rate_constant_from_the_separate_reactants_by_ωB97M-V_L_per_mol_s": -6.5}, {"celsius": 80, "barrier_by_ωB97M-V_kJ_per_mol": 121.7, "log10_of_the_rate_per_second_with_1_mol_per_L_of_etchant": {"ωB97M-V": -5.1, "PBE0-D3(BJ)": -4.8, "r²SCAN-D4": -4.3, "LC-ωPBE-D3(BJ)": -6.7, "ωB97M-V in C-PCM": -4.7}}], "another_path": {"mechanism": "associative: the centre takes a new group, and the bond breaks afterwards", "points": ["the reactants' complex", "saddle 1", "intermediate 1", {"point": "saddle 4", "what": "Between the two ends of its descents, Si8–H9 breaks and H37 moves from O15 to H9.", "unstable_mode_per_cm": "708i", "that_mode_mostly_changes": ["O15–H37", "H9–H37"], "free_energy_at_25_C_kJ_per_mol": {"ωB97M-V": 120.5, "PBE0-D3(BJ)": 115.9, "r²SCAN-D4": 103.5, "LC-ωPBE-D3(BJ)": 130.3, "ωB97M-V in C-PCM": 115.4}, "energy_without_thermal_terms_by_ωB97M-V_kJ_per_mol": 60.7, "centre": "Si8", "centre's_charge": 0.51, "centre's_neighbours": [{"atoms": "Si8–H9", "group": "H₂, which leaves", "length_ang": 2.031, "bond_order": 0.18, "charge": -0.3}, {"atoms": "Si8–Si7", "group": "SiH₂(Si)", "length_ang": 2.35, "bond_order": 0.95, "charge": 0.21, "angle_from_the_leaving_atom": 81}, {"atoms": "Si8–Si10", "group": "SiH₂(Si)", "length_ang": 2.343, "bond_order": 0.95, "charge": 0.22, "angle_from_the_leaving_atom": 82}, {"atoms": "Si8–Si11", "group": "SiH₂(Si)", "length_ang": 2.412, "bond_order": 0.83, "charge": 0.13, "angle_from_the_leaving_atom": 175}, {"atoms": "Si8–O12", "group": "O(N)", "length_ang": 1.709, "bond_order": 0.67, "charge": -0.62, "hydrogen_bonds_accepted": 1, "angle_from_the_leaving_atom": 83}], "other_changing_bonds": [{"atoms": "H9–H37", "length_ang": 0.97, "bond_order": 0.51}, {"atoms": "O15–H37", "length_ang": 1.301, "bond_order": 0.36}]}, "the products' complex"], "barrier_at_25_C_kJ_per_mol": {"ωB97M-V": 120.5, "PBE0-D3(BJ)": 115.9, "r²SCAN-D4": 103.5, "LC-ωPBE-D3(BJ)": 130.3, "ωB97M-V in C-PCM": 115.4}}, "net_reaction": {"about": "That bond's reaction with the neutral reagent, between separate molecules in the continuum with no explicit water, each at 1 mol/L but for water, which is pure. Against eight measured equilibria, ωB97M-V's net reactions are 28 kJ/mol (109%) too favourable for the four in which HF replaces a borate's OH, and 6 (47%) off on average for the rest.", "smiles": "NO + [SiH2]1[SiH]2[SiH2][SiH]3[SiH2][SiH]1[SiH2][SiH]([SiH2]2)[SiH2]3 >> NO[Si]12[SiH2][SiH]3[SiH2][SiH]([SiH2][SiH]([SiH2]3)[SiH2]1)[SiH2]2 + [H][H]", "free_energy_at_25_C_kJ_per_mol": {"ωB97M-V": -30.6, "PBE0-D3(BJ)": -22.1, "r²SCAN-D4": -35.6, "LC-ωPBE-D3(BJ)": -24.5, "CCSD(T)": -29.0, "ωB97M-V in C-PCM": -35.0}, "energy_without_thermal_terms_by_ωB97M-V_kJ_per_mol": -30.0}, "other_saddles_or_held_points": {"about": "These are the structures' own B3LYP-D4 energies, with no thermal terms, above the reactants' complex. None is on the paths above.", "list": [{"between": ["the reactants' complex", "a side reaction's product"], "is_a_saddle": true, "energy_kJ_per_mol": 26.5, "changing_bonds_ang": ["Si–Si 2.41", "Si–O 2.50"]}, {"between": ["the reactants' complex", "an adduct"], "is_a_saddle": true, "energy_kJ_per_mol": 50.5, "changing_bonds_ang": ["Si–O 2.22", "O–H 1.22", "O–H 1.21"]}]}, "starts_in_the_search": 8130, "series": ["Si–H on cages cut from silicon, in which what changes is the site", "Si–H at a corner of a ten-atom cage cut from silicon and capped with H, as on a (111) face with each etchant"], "structures_ang": {"the separate cluster": ["Si 2.608 -0.470 -0.555", "Si 1.339 -1.629 1.045", "Si -0.480 -2.666 -0.016", "Si -1.821 -1.046 -1.058", "Si -0.543 0.114 -2.649", "Si 1.279 1.159 -1.601", "Si 0.479 2.664 0.014", "Si -0.793 1.516 1.619", "Si 0.545 -0.113 2.651", "Si -2.605 0.468 0.556", "H 3.126 -1.426 -1.574", "H 3.776 0.179 0.103", "H 2.189 -2.660 1.708", "H -1.287 -3.418 0.986", "H 0.016 -3.638 -1.030", "H -2.979 -1.706 -1.727", "H -0.052 -0.833 -3.688", "H -1.392 1.138 -3.322", "H 2.089 1.896 -2.615", "H -0.364 3.701 -0.643", "H 1.624 3.352 0.674", "H -1.299 2.478 2.642", "H -0.253 -0.840 3.678", "H 1.694 0.539 3.339", "H -3.433 -0.253 1.562", "H -3.466 1.494 -0.097"], "the reactants' complex": ["Si 1.603 1.217 3.304", "Si 3.442 0.978 1.865", "Si 3.126 2.355 -0.010", "Si 1.164 1.725 -1.135", "Si -0.644 1.981 0.338", "Si -0.362 0.571 2.194", "Si -0.124 -1.681 1.577", "Si 1.647 -1.901 0.053", "H 1.770 -3.321 -0.387", "Si 3.611 -1.258 1.170", "Si 1.412 -0.505 -1.819", "O -2.543 -1.092 -1.421", "N -2.742 -0.263 -2.566", "O -1.553 -3.361 -2.094", "O -4.176 -0.491 0.461", "O -4.763 1.351 -1.697", "H 1.496 2.635 3.747", "H 1.800 0.375 4.518", "H 4.692 1.379 2.576", "H 4.295 2.236 -0.926", "H 3.029 3.777 0.424", "H 0.973 2.599 -2.330", "H -0.665 3.392 0.820", "H -1.933 1.718 -0.350", "H -1.525 0.719 3.118", "H -1.391 -2.228 1.028", "H 0.216 -2.465 2.799", "H 3.832 -2.134 2.355", "H 4.785 -1.412 0.266", "H 2.649 -0.614 -2.643", "H 0.268 -0.927 -2.670", "H -2.960 -0.876 -3.361", "H -1.837 0.160 -2.803", "H -0.684 -3.177 -2.478", "H -1.924 -2.442 -1.824", "H -3.500 -0.721 -0.285", "H -3.660 -0.043 1.146", "H -4.015 0.833 -2.133", "H -4.809 0.910 -0.826"], "saddle 1": ["Si 0.137 -1.062 3.886", "Si -2.053 -0.974 3.056", "Si -2.630 1.290 2.871", "Si -1.245 2.283 1.261", "Si 0.992 2.129 1.950", "Si 1.577 -0.114 2.295", "Si 1.398 -1.333 0.294", "Si -0.680 -0.984 -0.729", "H -0.995 -1.923 -1.841", "Si -2.120 -1.958 0.923", "Si -1.525 1.200 -0.807", "O 0.623 -0.155 -2.688", "N 1.371 -1.210 -3.289", "O 2.196 1.816 -2.103", "O 3.912 -0.181 -3.239", "O -1.407 0.109 -4.302", "H 0.239 -0.331 5.181", "H 0.543 -2.474 4.135", "H -2.979 -1.653 4.011", "H -2.480 1.982 4.183", "H -4.053 1.432 2.451", "H -1.609 3.724 1.108", "H 1.202 2.912 3.201", "H 1.878 2.719 0.903", "H 2.986 -0.186 2.786", "H 2.566 -1.020 -0.568", "H 1.500 -2.778 0.658", "H -3.546 -1.911 0.474", "H -1.805 -3.410 1.103", "H -0.920 2.058 -1.857", "H -2.989 1.128 -1.083", "H 1.562 1.037 -2.298", "H 0.958 -1.388 -4.212", "H 1.177 -2.069 -2.757", "H 2.212 1.902 -1.139", "H 3.621 0.649 -2.812", "H 3.038 -0.675 -3.305", "H -2.009 -0.611 -4.064", "H -0.642 0.034 -3.639"], "intermediate 1": ["Si 4.145 0.762 -0.262", "Si 3.345 -0.615 -1.980", "Si 2.221 0.819 -3.453", "Si 0.312 1.621 -2.353", "Si 0.956 2.869 -0.476", "Si 2.298 1.569 0.938", "Si 1.089 -0.256 1.791", "Si -0.258 -1.324 0.185", "H -0.540 -2.781 0.436", "Si 1.779 -2.122 -1.071", "Si -1.056 -0.183 -1.716", "O -1.889 -0.906 1.066", "N -2.125 -1.547 2.317", "O -4.779 -1.119 2.931", "O -2.571 1.684 1.514", "O -4.452 -1.222 0.059", "H 5.023 -0.003 0.670", "H 4.957 1.896 -0.794", "H 4.505 -1.238 -2.690", "H 1.794 0.093 -4.684", "H 3.084 1.954 -3.891", "H -0.463 2.507 -3.275", "H 1.694 4.092 -0.902", "H -0.256 3.331 0.264", "H 2.769 2.418 2.074", "H 2.094 -1.216 2.337", "H 0.319 0.238 2.975", "H 1.402 -3.000 -2.234", "H 2.605 -3.040 -0.212", "H -2.447 0.346 -1.605", "H -1.073 -1.139 -2.865", "H -1.427 -1.193 2.983", "H -1.915 -2.545 2.191", "H -3.794 -1.254 2.789", "H -4.867 -0.196 3.213", "H -2.288 0.755 1.317", "H -1.840 2.237 1.199", "H -4.855 -1.191 0.949", "H -3.495 -1.102 0.265"], "saddle 2": ["Si 1.020 2.956 -1.681", "Si 0.829 3.359 0.623", "Si 2.888 2.923 1.655", "Si 3.436 0.672 1.310", "Si 3.687 0.310 -0.992", "Si 1.639 0.724 -2.056", "Si -0.020 -0.728 -1.232", "Si -0.414 -0.278 1.039", "H -2.959 -0.058 0.220", "Si -0.873 1.984 1.498", "Si 1.679 -0.669 2.096", "O -1.223 -1.477 1.925", "N -2.381 -2.183 1.444", "O -3.152 -3.359 -2.404", "O -1.595 -4.196 -0.220", "O -4.277 -0.920 -1.619", "H -0.283 3.237 -2.349", "H 2.038 3.866 -2.279", "H 0.454 4.789 0.840", "H 2.791 3.209 3.114", "H 3.943 3.809 1.088", "H 4.706 0.339 2.020", "H 4.110 -1.097 -1.245", "H 4.740 1.206 -1.548", "H 1.786 0.496 -3.525", "H 0.481 -2.128 -1.359", "H -1.221 -0.602 -2.094", "H -2.165 2.490 0.970", "H -0.900 2.162 2.980", "H 2.062 -2.100 1.906", "H 1.548 -0.454 3.567", "H -2.925 -1.444 0.935", "H -2.900 -2.406 2.299", "H -2.588 -3.652 -1.654", "H -3.524 -2.492 -2.118", "H -1.872 -3.472 0.427", "H -0.662 -4.017 -0.412", "H -4.183 -0.265 -2.328", "H -3.723 -0.533 -0.842"], "intermediate 2": ["Si 4.284 0.783 0.062", "Si 3.010 -0.391 1.645", "Si 1.772 1.133 2.932", "Si 0.351 2.381 1.543", "Si 1.643 3.549 -0.030", "Si 2.868 2.029 -1.333", "Si 1.389 0.574 -2.432", "Si 0.116 -0.592 -0.842", "H -4.226 -0.904 -1.128", "Si 1.535 -1.851 0.545", "Si -1.136 0.950 0.417", "O -0.882 -1.590 -1.784", "N -1.754 -2.439 -1.003", "O -2.982 -0.137 -3.182", "O -4.683 -1.429 1.232", "O -2.300 -2.799 1.793", "H 5.083 -0.175 -0.753", "H 5.232 1.696 0.758", "H 3.915 -1.178 2.532", "H 0.970 0.398 3.949", "H 2.700 2.049 3.653", "H -0.425 3.353 2.368", "H 0.758 4.365 -0.907", "H 2.579 4.474 0.667", "H 3.677 2.765 -2.347", "H 0.485 1.346 -3.329", "H 2.155 -0.393 -3.267", "H 2.304 -2.816 -0.290", "H 0.761 -2.625 1.551", "H -2.010 0.262 1.402", "H -1.996 1.753 -0.493", "H -1.758 -3.327 -1.514", "H -2.697 -2.023 -1.119", "H -2.125 -0.553 -2.974", "H -3.536 -0.400 -2.385", "H -5.484 -1.975 1.225", "H -4.513 -1.212 0.249", "H -3.172 -2.354 1.689", "H -1.903 -2.698 0.898"], "saddle 3": ["Si 4.215 -0.583 0.794", "Si 2.595 -1.385 2.290", "Si 1.672 0.418 3.473", "Si 0.668 1.917 1.972", "Si 2.293 2.715 0.479", "Si 3.231 0.924 -0.713", "Si 1.541 -0.164 -1.929", "Si -0.076 -0.963 -0.424", "H -4.412 -0.386 -0.779", "Si 0.900 -2.474 1.084", "Si -1.034 0.814 0.783", "O -1.256 -1.897 -1.213", "N -1.941 -1.187 -2.269", "O -3.536 -2.512 0.425", "O -4.426 1.649 -1.779", "O -2.102 1.564 -3.167", "H 4.822 -1.720 0.048", "H 5.300 0.101 1.552", "H 3.219 -2.351 3.240", "H 0.660 -0.080 4.445", "H 2.743 1.113 4.240", "H 0.080 3.061 2.728", "H 1.677 3.684 -0.470", "H 3.360 3.428 1.235", "H 4.267 1.435 -1.657", "H 0.943 0.785 -2.904", "H 2.116 -1.311 -2.687", "H 1.467 -3.629 0.336", "H -0.140 -2.990 2.017", "H -2.042 0.279 1.739", "H -1.714 1.778 -0.120", "H -2.902 -1.060 -1.916", "H -1.998 -1.868 -3.033", "H -2.673 -2.529 -0.031", "H -3.959 -1.708 0.037", "H -4.416 0.533 -1.218", "H -4.383 2.272 -1.038", "H -2.959 1.662 -2.664", "H -1.803 0.668 -2.903"], "the products' complex": ["Si 0.141 -0.589 -3.885", "Si -0.835 1.476 -3.345", "Si 0.846 3.010 -2.773", "Si 2.068 2.201 -0.940", "Si 3.035 0.143 -1.519", "Si 1.350 -1.403 -2.045", "Si -0.095 -1.684 -0.213", "Si -1.060 0.392 0.325", "H 3.318 -1.193 2.520", "Si -2.283 1.183 -1.520", "Si 0.631 1.918 0.895", "O -2.030 0.296 1.708", "N -3.111 -0.661 1.557", "O -1.870 -2.957 3.037", "O 0.239 -1.994 4.139", "O -0.932 0.339 4.323", "H 1.053 -0.426 -5.051", "H -0.921 -1.561 -4.266", "H -1.605 1.989 -4.516", "H 1.758 3.215 -3.932", "H 0.234 4.325 -2.433", "H 3.137 3.177 -0.579", "H 3.870 -0.365 -0.397", "H 3.921 0.330 -2.702", "H 1.967 -2.716 -2.396", "H 0.665 -2.215 0.949", "H -1.149 -2.674 -0.568", "H -2.930 2.479 -1.171", "H -3.354 0.220 -1.894", "H 0.023 3.226 1.266", "H 1.398 1.413 2.065", "H -3.897 -0.215 2.037", "H -0.991 -2.595 3.447", "H -1.593 -3.591 2.361", "H 2.671 -0.982 2.178", "H 0.952 -1.907 3.490", "H -2.819 -1.462 2.139", "H -1.357 0.417 3.446", "H -0.448 -0.554 4.266"], "saddle 4": ["Si -2.618 -1.513 2.105", "Si -2.324 -2.581 0.037", "Si -0.643 -4.205 0.224", "Si 1.364 -3.153 0.824", "Si 1.043 -2.250 2.962", "Si -0.592 -0.576 2.828", "Si 0.120 1.083 1.319", "Si 0.118 0.268 -0.886", "H -1.202 1.794 -1.120", "Si -1.713 -1.008 -1.601", "Si 1.821 -1.431 -0.711", "O 1.008 1.120 -2.071", "N 0.328 1.602 -3.249", "O 1.333 4.675 0.011", "O -0.681 3.970 -1.500", "O 3.029 2.806 -1.162", "H -3.108 -2.495 3.113", "H -3.652 -0.447 1.980", "H -3.608 -3.230 -0.365", "H -1.027 -5.224 1.243", "H -0.493 -4.911 -1.080", "H 2.462 -4.166 0.869", "H 2.311 -1.659 3.477", "H 0.621 -3.311 3.919", "H -0.793 0.041 4.174", "H 1.517 1.450 1.694", "H -0.715 2.299 1.517", "H -2.904 -0.183 -1.944", "H -1.326 -1.759 -2.831", "H 2.047 -2.088 -2.037", "H 3.140 -0.843 -0.324", "H 1.074 1.623 -3.949", "H 0.099 2.581 -3.042", "H 0.510 4.427 -0.527", "H 1.117 4.445 0.927", "H -1.506 4.455 -1.345", "H -1.003 2.731 -1.269", "H 2.483 3.486 -0.703", "H 2.361 2.174 -1.508"]}, "run_times": ["search by a learned potential (OrbMol-v2) plus a model of solvation (39 atoms): 1,074 s on 32 vCPUs (AMD EPYC).", "convergence of saddles, with the descents to their ends, by B3LYP-D4 in C-PCM water, in PySCF, 6 runs (39 atoms): 1,084 to 3,647 s each on 16 vCPUs (AMD EPYC, Intel Xeon).", "relaxation of the lowest candidates by B3LYP-D4 in C-PCM water, in PySCF, 6 runs (26 to 39 atoms): 52 to 1,695 s each on 16 vCPUs (AMD EPYC).", "vibrations by B3LYP-D4 in C-PCM water, in PySCF, 18 runs (26 to 39 atoms): 543 to 3,026 s each on 32 vCPUs (AMD EPYC, Intel Xeon).", "search by a learned potential (OrbMol-v2) plus a model of solvation, 3 runs (13 to 29 atoms): 37 to 517 s each on 16 vCPUs (AMD EPYC).", "relaxation of the lowest candidates by B3LYP-D4 in C-PCM water, in PySCF, 3 runs (2 to 13 atoms): 12 to 147 s each on 4 vCPUs (AMD EPYC).", "vibrations by B3LYP-D4 in C-PCM water, in PySCF, 3 runs (2 to 13 atoms): 4 to 181 s each on 4 vCPUs (AMD EPYC).", "search by a learned potential (OrbMol-v2) plus a model of solvation, 2 runs (2 to 5 atoms): 13 to 72 s each on 4 vCPUs (AMD EPYC).", "def2-TZVPD single points in PySCF, in four functionals in SMD water, and in ωB97M-V also in C-PCM and a vacuum, 8 runs (39 atoms): 1,099 to 1,580 s each on 16 vCPUs (AMD EPYC, Intel Xeon).", "def2-TZVPD single points in PySCF, in four functionals in SMD water, and in ωB97M-V also in C-PCM and a vacuum, 4 runs (2 to 26 atoms): 5 to 874 s each on 4 vCPUs (AMD EPYC).", "def2-TZVPD single points in PySCF, in four functionals in SMD water, and in ωB97M-V also in C-PCM and a vacuum (29 atoms): 982 s on 8 vCPUs (Intel Xeon)."]}